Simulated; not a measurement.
{"formula": "MnZn2", "space_group": "P-62m", "property": "relaxed structure and formation energy", "method": {"name": "r²SCAN", "program": "dft", "known_error": "On magnetic metals in our tests, it missed measured formation enthalpies by 0.08 eV per atom and volumes by 2% on average. Its competing phases and elements may have used any of our builds. Put on one zero, their energies agreed within 0.13 meV per atom in nine of ten, but about one magnetic run in fifty ended in another state."}, "notes": ["A learned potential took the relaxation's first steps, and DFT finished it. No distortion of lower symmetry was looked for, except any that an order of spins or orbitals brings, so the crystal may be unstable against one.", "The hull is built from a list of measured and predicted phases of these elements, in the same method. Most of those were relaxed by a learned potential and then loosely by DFT, which in a few left the potential's cell as it was.", "In our tests the cohesive energies of 22 transition metals missed by 0.4 eV per atom on average, and a compound carries its elements' errors in proportion.", "The states at the Fermi level are averaged over about 0.1 eV.", "A label such as Zn1 counts that element's sites, in the structure's order.", "The formation energy is relative to antiferromagnetic δ-Mn (lower in r²SCAN than its usual form) and hcp Zn.", "A non-collinear magnetic order, of which none was calculated, may be lower.", "r²SCAN can give a metal moments that are too large, or that the real one lacks, and can choose the wrong order.", "r²SCAN's large moments on Mn made several metals' volumes over 5% too large in our tests."], "caution": "Some of these results are doubtful; see the notes after them.", "structure": {"cell": {"a": 7.32, "c": 2.743}, "sites": [["Mn", "3f", 0.3577, 0, 0], ["Zn", "1a", 0, 0, 0], ["Zn", "2d", "1/3", "2/3", 0.5], ["Zn", "3g", 0.692, 0, 0.5]], "relaxed_in": "r²SCAN", "before_relaxation": {"source": "a calculated one from the Alexandria database", "space_group": "P-62m", "cell": {"a": 7.267, "c": 2.76}, "sites": [["Mn", "3f", 0.3653, 0, 0], ["Zn", "1a", 0, 0, 0], ["Zn", "2d", "1/3", "2/3", 0.5], ["Zn", "3g", 0.6956, 0, 0.5]]}}, "values": {"formation_energy_eV_per_atom": -0.099, "energy_above_hull_meV_per_atom": 5, "cohesive_energy_eV_per_atom": 2.16, "band_gap_eV": 0.0, "states_at_fermi_level_per_eV_per_atom": 0.33, "unenhanced_sommerfeld_coefficient_mJ_per_K2_per_mol_of_atoms": 0.79, "density_g_per_cm3": 7.27, "volume_Å3_per_atom": 14.14, "magnetic_order": "antiferromagnetic", "kind_of_order_is_decided_in_this_method": true, "net_moment_μB_per_formula_unit": 0.0, "dimensions_of_bonding": 3, "is_polar": false, "nearest_neighbours_Å": {"Zn–Zn": 2.54, "Mn–Zn": 2.62}, "neighbours": {"Mn": "11 Zn (1 at 2.62, 4 at 2.73 and 6 at 2.81 Å) and 2 Mn at 2.74 Å", "Zn1": "3 Mn at 2.62 Å and 8 Zn (6 at 2.64 and 2 at 2.74 Å)", "Zn2": "5 Zn (3 at 2.54 and 2 at 2.74 Å) and 6 Mn at 2.73 Å", "Zn3": "6 Zn (2 at 2.54, 2 at 2.64 and 2 at 2.74 Å) and 6 Mn at 2.81 Å [anticuboctahedron]"}, "lowest_mixture_of_other_formulas": [{"formula": "MnZn3", "space_group": "Pm-3m", "share_of_atoms": 0.667, "formation_energy_eV_per_atom": -0.101, "structure_is_from": "the Materials Project"}, {"formula": "MnZn", "space_group": "Pm-3m", "share_of_atoms": 0.333, "formation_energy_eV_per_atom": -0.111, "structure_is_from": "the Materials Project"}], "energy_above_that_mixture_meV_per_atom": 5}, "notes_on_the_results": {"notes": ["Another structure of this formula, one built by analogy with a form of MnBe₂, in space group P6_3/mmc, lies 5 meV per atom below the crystal. That structure has a formation energy of −0.105 eV per atom and 14.4 Å³ per atom, and is listed with 12 atoms in its primitive cell. On its own mesh of k-points, that structure's gap is zero in r²SCAN.", "Against the structure on which the magnetic orders were first compared, the lowest one's relaxation strains the crystal by up to 1.8% and shifts atoms by up to 0.06 Å."]}, "run_times": {"relaxation_and_ground_state": ["The learned potential PET-OMat, first guess at the structure, which DFT may not use (9 atoms): 10 s on 4 vCPUs (AMD EPYC).", "r²SCAN single point, 10 runs (spin-polarised): from 17 s (9 atoms, 325 k-points, light settings) to 47 s (9 atoms, 864 k-points) on 4 vCPUs, summing to 4.8 min.", "r²SCAN single point, 8 runs (spin-polarised): from 16 s (18 atoms, 324 k-points, light settings) to 60 s (36 atoms, 192 k-points, light settings) on 16 vCPUs, summing to 3.7 min.", "r²SCAN relaxation, 5 runs (spin-polarised): from 10 s (9 atoms, 325 k-points, 5 steps) to 30 s (18 atoms, 135 k-points, 5 steps) on 16 vCPUs (AMD EPYC), summing to 1.7 min.", "r²SCAN single point with band energies (18 atoms, 432 k-points, bands at 96 k-points, spin-polarised): 46 s on 16 vCPUs (AMD EPYC).", "Together these used 2.0 vCPU-hours."]}}